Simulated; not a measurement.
{"formula": "TiPt2Ga2", "space_group": "Pmmn", "property": "orbital make-up of the electronic states", "method": {"name": "r²SCAN, with Löwdin's projections of the states", "program": "our DFT code", "known_error": "In our tests on 61 crystals, our DFT code and VASP agreed within 0.05 eV on a centre and 1 point on a share nine times in ten, but another choice of orbitals often changes a share by 10 to 60% of itself, and typically moves a centre by 0.1 eV, or by 0.3 for an early metal's d and 0.7 for a metal's p."}, "notes": ["Our DFT code projects the states on free atoms' orbitals, made orthogonal by Löwdin's method, and our own script averages over energy, so counts and shares are approximate.", "A shell's centre is the mean energy of the middle 80% of its filled states, over all its element's atoms, and its marks are the means around their 10% and 90% points. Its count includes its share of the bonds, so a formally empty shell has one too.", "Energies are from the Fermi level, and states are counted down to −12 eV, or −17 for Ti 3d, Ga 4s and Ga 4p. A shell may have gaps between its marks, so its centre is a mean and needn't be a level. Weight in a distant band can pull a mark far out, and the centre too.", "Densities of states are of both spins, and are converged to about 5%, except beside narrow peaks and in dips. Those at the Fermi level are averaged over about 0.1 eV, so beside a steep edge they take in its tail.", "The rest of the states lies in shells that aren't named, such as most elements' outer s, or in no orbital, as between the atoms. Most metals' empty p shells aren't projected on, so their neighbours' counts and shares take in part of that weight.", "These states are calculated without spin–orbit coupling, which would split Pt 5d."], "structure": {"origin_choice": 2, "cell": {"a": 4.251, "b": 4.265, "c": 9.211}, "sites": [["Ti", "2a", 0.25, 0.25, 0.1846], ["Pt", "2b", 0.25, 0.75, 0.3387], ["Pt", "2b", 0.25, 0.75, 0.9756], ["Ga", "2a", 0.25, 0.25, 0.5035], ["Ga", "2a", 0.25, 0.25, 0.8186]], "relaxed_in": "r²SCAN", "starting_structure": "a calculated one from the Alexandria database"}, "values": {"filled_shells": {"Ti 3d": {"electrons_per_atom": 2.7, "centre_eV": -2.57, "lower_mark_eV": -5.7, "upper_mark_eV": -0.3}, "Pt 5d": {"electrons_per_atom": 8.9, "centre_eV": -4.17, "lower_mark_eV": -5.8, "upper_mark_eV": -2.5}, "Ga 4s": {"electrons_per_atom": 1.2, "centre_eV": -7.02, "lower_mark_eV": -9.6, "upper_mark_eV": -2.0}, "Ga 4p": {"electrons_per_atom": 2.2, "centre_eV": -3.77, "lower_mark_eV": -7.6, "upper_mark_eV": -0.6}}, "states_at_the_fermi_level_per_eV_per_atom": 0.47, "mean_states_per_eV_per_atom_in_ranges_from_the_fermi_level": {"−1.5 to 0 eV": 0.48, "−0.3 to 0 eV": 0.47, "0 to 0.3 eV": 0.45, "0 to 1.5 eV": 0.69}, "shares_at_the_fermi_level_percent": {"Ti 3d": 43, "Ga 4p": 24, "Pt 5d": 23, "Ga 4s": 3, "the rest": 8}, "states_at_the_fermi_level_per_eV_per_atom_of_its_element": {"Ti 3d": 1.01, "Pt 5d": 0.27, "Ga 4s": 0.036, "Ga 4p": 0.28}}, "ground_state": {"method": "r²SCAN", "program": "our DFT code", "energy_above_hull_meV_per_atom": 39, "magnetic_order": "none"}, "notes_on_the_results": {"notes": ["Within 1.5 eV of the Fermi level the density of states, per eV and atom and averaged over about 0.1 eV, is highest (1.30) at +1.40 eV. Within 1.5 eV of the Fermi level it is lowest (0.38) at the lower end of that range."]}, "run_times": {"this_property": ["Our DFT code, r²SCAN single point with density of states (10 atoms, 256 k-points, 1,792-point k-mesh for the density of states): 33 s on 16 vCPUs (AMD EPYC)."]}}